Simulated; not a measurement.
{"formula": "Cu2MgSiS4", "space_group": "Pmn2_1", "property": "phonon spectrum", "method": {"name": "harmonic phonons by finite displacements in r²SCAN", "program": "The DFT code for the forces and phonopy 4.13 for the interpolation, with our own scripts for the force constants and sums", "known_error": "In our tests of r²SCAN on insulators without moments, the highest optical frequency at Γ, without any longitudinal shift, was typically 1.3% from the measured one (91 crystals) and the entropy at 298 K 1.2% (62), with nine in ten within about 6 and 4%, but one soft polar mode was 30% too low."}, "notes": ["The force constants are from frozen waves at 8 distinct wavevectors, on a superlattice that is at least 12 Å across.", "The LO–TO splitting is from Born charges and ε∞ found by perturbation theory with r²SCAN.", "The optical frequencies at Γ are without the shift of the longitudinal modes.", "The sums over the modes are given whether or not the crystal survives to each temperature, and leave out anharmonicity and thermal expansion.", "An instability between the calculated wavevectors could be missed, as could a weak one to a uniform strain.", "The Debye temperature is that of a Debye spectrum with the same mean frequency, and can lie far from the usual one, which rests on the sound waves.", "The dispersion's lines are in the reciprocal axes of the conventional cell, and run from Γ up to the wave that doubles the primitive cell. A point with * is interpolated, which is least sure for the lowest branches, and can make a real mode imaginary. At ζ = 0 the longitudinal modes have their shift for that direction.", "Wavevectors q are in the reciprocal axes of the conventional cell.", "The remaining notes are on the crystal's structure and ground state.", "r²SCAN puts Cu's and Ag's filled d levels too high, so such a compound's gap is typically 0.6 to 1.1 eV too narrow, and can close."], "structure": {"cell": {"a": 7.543, "b": 6.406, "c": 6.17}, "sites": [["Cu", "4b", 0.2479, 0.1766, 0], ["Mg", "2a", 0, 0.3439, 0.4897], ["Si", "2a", 0, 0.678, 0.9919], ["S", "2a", 0, 0.3587, 0.889], ["S", "2a", 0, 0.6953, 0.3389], ["S", "4b", 0.2284, 0.8379, 0.8691]], "relaxed_in": "r²SCAN", "starting_structure": "a measured one from the Crystallography Open Database"}, "values": {"has_imaginary_modes": false, "highest_frequency_cm-1": 550, "optical_frequencies_at_gamma_cm-1": [62, 78, 82, 84, 87, 90, 99, 103, 106, 107, 118, 133, 140, 149, 152, 189, 198, 216, 222, 224, 231, 240, 266, 269, 273, 278, 285, 295, 305, 306, 310, 323, 324, 339, 349, 354, 354, 387, 392, 493, 496, 500, 506, 513, 516], "highest_longitudinal_frequency_at_gamma_cm-1": 547, "frequencies_at_zone_boundary_cm-1": {"q = (0, 1/2, 0)": [57, 57, 65, 67, 71, 82, 84, 86, 96, 96, 103, 104, 107, 119, 137, 137, 146, 155, 196, 201, 212, 218, 219, 230, 248, 262, 264, 276, 277, 291, 294, 301, 304, 309, 323, 326, 331, 347, 355, 358, 387, 395, 496, 499, 501, 509, 510, 550], "q = (1/2, 0, 0)": [58, 58, 59, 59, 87, 87, 89, 89, 91, 91, 108, 108, 131, 131, 140, 140, 177, 177, 180, 180, 204, 204, 227, 227, 255, 255, 260, 260, 289, 289, 293, 293, 307, 307, 326, 326, 350, 350, 357, 357, 391, 391, 496, 496, 504, 504, 521, 521], "q = (0, 0, 1/2)": [58, 58, 64, 64, 78, 78, 85, 85, 93, 93, 103, 103, 107, 107, 138, 138, 152, 152, 194, 194, 219, 219, 222, 222, 257, 257, 282, 282, 283, 283, 303, 303, 306, 306, 323, 323, 342, 342, 356, 356, 394, 394, 501, 501, 509, 509, 524, 524], "q = (0, 1/2, 1/2)": [66, 66, 78, 78, 82, 82, 89, 89, 93, 93, 105, 105, 106, 106, 131, 131, 157, 157, 204, 204, 214, 214, 220, 220, 258, 258, 274, 274, 286, 286, 291, 291, 311, 311, 324, 324, 343, 343, 356, 356, 392, 392, 504, 504, 508, 508, 527, 527], "q = (1/2, 1/2, 0)": [68, 68, 72, 72, 76, 76, 85, 85, 100, 100, 108, 108, 124, 124, 143, 143, 180, 180, 192, 192, 204, 204, 224, 224, 247, 247, 269, 269, 284, 284, 293, 293, 301, 301, 328, 328, 346, 346, 351, 351, 393, 393, 496, 496, 501, 501, 529, 529], "q = (1/2, 0, 1/2)": [69, 69, 76, 76, 81, 81, 85, 85, 92, 92, 106, 106, 122, 122, 143, 143, 182, 182, 196, 196, 202, 202, 214, 214, 262, 262, 270, 270, 290, 290, 292, 292, 296, 296, 336, 336, 344, 344, 351, 351, 395, 395, 501, 501, 508, 508, 519, 519], "q = (1/2, 1/2, 1/2)": [71, 71, 80, 80, 82, 82, 87, 87, 95, 95, 104, 104, 122, 122, 142, 142, 186, 186, 199, 199, 204, 204, 221, 221, 262, 262, 268, 268, 282, 282, 291, 291, 299, 299, 328, 328, 342, 342, 353, 353, 395, 395, 505, 505, 512, 512, 517, 517]}, "dispersion_cm-1": {"(ζ, 0, 0)": {"ζ = 0": [0, 0, 0, 62, 78, 82, 85, 87, 91, 99, 103, 106, 107, 118, 133, 140, 149, 152, 189, 198, 221, 222, 224, 231, 240, 265, 269, 275, 279, 285, 295, 305, 306, 310, 324, 339, 343, 349, 353, 354, 387, 392, 496, 500, 506, 513, 516, 521], "ζ = 1/4*": [31, 31, 60, 70, 74, 80, 86, 91, 95, 97, 106, 107, 120, 123, 134, 140, 152, 155, 188, 198, 211, 218, 225, 230, 246, 260, 261, 271, 282, 287, 295, 301, 306, 309, 325, 333, 344, 351, 355, 357, 389, 392, 495, 500, 502, 510, 518, 522], "ζ = 1/2": [58, 58, 59, 59, 87, 87, 89, 89, 91, 91, 108, 108, 131, 131, 140, 140, 177, 177, 180, 180, 204, 204, 227, 227, 255, 255, 260, 260, 289, 289, 293, 293, 307, 307, 326, 326, 350, 350, 357, 357, 391, 391, 496, 496, 504, 504, 521, 521]}, "(0, ζ, 0)": {"ζ = 0": [0, 0, 0, 62, 78, 82, 84, 87, 91, 99, 103, 106, 107, 118, 133, 140, 149, 152, 189, 202, 216, 222, 224, 231, 240, 266, 269, 273, 278, 285, 295, 305, 306, 311, 323, 324, 339, 349, 353, 362, 387, 397, 493, 496, 500, 506, 513, 547], "ζ = 1/4*": [35, 35, 62, 69, 77, 83, 84, 87, 93, 95, 98, 105, 106, 118, 135, 138, 148, 153, 192, 200, 214, 220, 221, 230, 243, 264, 268, 276, 277, 289, 292, 303, 308, 309, 323, 325, 334, 349, 353, 362, 387, 396, 494, 496, 502, 507, 511, 548], "ζ = 1/2": [57, 57, 65, 67, 71, 82, 84, 86, 96, 96, 103, 104, 107, 119, 137, 137, 146, 155, 196, 201, 212, 218, 219, 230, 248, 262, 264, 276, 277, 291, 294, 301, 304, 309, 323, 326, 331, 347, 355, 358, 387, 395, 496, 499, 501, 509, 510, 550]}, "(0, 0, ζ)": {"ζ = 0": [0, 0, 0, 62, 78, 82, 84, 87, 91, 99, 103, 106, 107, 118, 133, 140, 149, 152, 189, 198, 216, 222, 228, 231, 240, 265, 269, 273, 278, 285, 301, 305, 306, 310, 323, 324, 339, 353, 354, 363, 387, 392, 493, 499, 506, 513, 516, 528], "ζ = 1/4*": [36, 37, 64, 72, 78, 83, 83, 89, 90, 92, 101, 102, 106, 113, 130, 137, 144, 155, 189, 199, 218, 222, 223, 225, 245, 269, 273, 279, 283, 285, 303, 303, 306, 306, 323, 323, 335, 352, 356, 359, 391, 393, 496, 503, 505, 514, 517, 527], "ζ = 1/2": [58, 58, 64, 64, 78, 78, 85, 85, 93, 93, 103, 103, 107, 107, 138, 138, 152, 152, 194, 194, 219, 219, 222, 222, 257, 257, 282, 282, 283, 283, 303, 303, 306, 306, 323, 323, 342, 342, 356, 356, 394, 394, 501, 501, 509, 509, 524, 524]}}, "density_of_states": {"bin_width_cm-1": 40, "percent_of_modes": [0, 10, 17, 8, 5, 9, 9, 12, 12, 4, 0, 0, 10, 2]}, "mean_frequency_cm-1": 246, "mean_frequency_by_element_cm-1": {"Cu": 116, "Mg": 245, "Si": 384, "S": 277}, "debye_temperature_of_the_mean_frequency_K": 472, "widest_gap_cm-1": 96, "branch_groups": [{"branches": 24, "range_cm-1": [0, 231], "kinetic_energy_percent": {"Cu": 47, "S": 33, "Mg": 12}}, {"branches": 10, "range_cm-1": [240, 312], "kinetic_energy_percent": {"S": 87}}, {"branches": 6, "range_cm-1": [323, 363], "kinetic_energy_percent": {"S": 55, "Mg": 43}}, {"branches": 2, "range_cm-1": [387, 397], "kinetic_energy_percent": {"S": 90}}, {"branches": 6, "range_cm-1": [493, 550], "kinetic_energy_percent": {"Si": 61, "S": 38}}], "zero_point_energy_meV_per_atom": 45.7, "vibrational_free_energy_meV_per_atom": {"50 K": 45, "100 K": 42, "200 K": 28, "298 K": 4, "600 K": -109, "1000 K": -316}, "vibrational_entropy_J_per_K_mol_atoms": {"50 K": 2.7, "100 K": 8.4, "200 K": 19.1, "298 K": 27.2, "600 K": 43.4, "1000 K": 55.8}, "isochoric_heat_capacity_J_per_K_mol_atoms": {"50 K": 5.4, "100 K": 11.6, "200 K": 18.8, "298 K": 21.7, "600 K": 24.0, "1000 K": 24.6}, "isochoric_specific_heat_at_298_K_J_per_g_K": 0.564, "mean_on_site_force_constant_N_per_m": {"Cu": 64, "Mg": 102, "Si": 289, "S": 170}, "rms_displacement_along_one_axis_at_298_K_Å": {"Cu": 0.121, "Mg": 0.112, "Si": 0.085, "S": 0.094}, "rms_displacement_along_one_axis_at_0_K_Å": {"Cu": 0.053, "Mg": 0.061, "Si": 0.048, "S": 0.05}, "rms_displacement_by_axis_at_298_K_Å": {"Cu": {"a": 0.124, "b": 0.125, "c": 0.115}, "Mg": {"a": 0.108, "b": 0.116, "c": 0.112}, "Si": {"a": 0.085, "b": 0.085, "c": 0.083}, "S": {"a": 0.094, "b": 0.095, "c": 0.092}}}, "ground_state": {"method": "r²SCAN", "program": "dft", "energy_above_hull_meV_per_atom": 2, "magnetic_order": "none"}, "notes_on_the_results": {"notes": ["The zone's boundary is listed only where a wave doubles the cell. The softest mode there has 61% of its kinetic energy on Cu and 30% on S, and moves the atoms mostly along a. Cu moves furthest."]}, "run_times": {"this_property": ["r²SCAN single point (16 atoms, 128 k-points): 28 s on 4 vCPUs (AMD EPYC).", "r²SCAN single point, 118 runs: from 10 s (16 atoms, 128 k-points) to 50 s (32 atoms, 64 k-points) on 16 vCPUs (AMD EPYC), summing to 58 min.", "r²SCAN DFPT permittivity and Born charges with their ground state (16 atoms, 54 k-points, further k-points of its own for the field's response): 2.8 min on 4 vCPUs (Intel Xeon 6975P-C).", "phonopy, phonon spectrum and thermal properties from given force constants (16 atoms): 3 s on 4 vCPUs (AMD EPYC).", "phonopy, phonon density of states from given force constants (16 atoms): 2 s on 4 vCPUs (AMD EPYC).", "phonopy, phonon dispersion from given force constants (16 atoms): 2 s on 4 vCPUs (AMD EPYC).", "Together these used 16 vCPU-hours."]}}